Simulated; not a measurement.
{"formula": "KLi4Cu3Cl12", "space_group": "Im-3", "property": "relaxed structure and formation energy", "method": {"name": "r²SCAN", "program": "dft", "known_error": "On oxides and halides in our tests, it missed measured formation enthalpies by 0.07 eV per atom and volumes by 1% on average. Its competing phases and elements may have used any of our builds. Put on one zero, their energies agreed within 0.13 meV per atom in nine of ten, but about one magnetic run in fifty ended in another state."}, "notes": ["A learned potential took the relaxation's first steps, and DFT finished it. No distortion of lower symmetry was looked for, except any that an order of spins or orbitals brings, so the crystal may be unstable against one.", "The hull is built from a list of measured and predicted phases of these elements, in the same method. Most of those were relaxed by a learned potential and then loosely by DFT, which in a few left the potential's cell as it was.", "In our tests the cohesive energies of 22 transition metals missed by 0.4 eV per atom on average, and a compound carries its elements' errors in proportion.", "The states at the Fermi level are averaged over about 0.1 eV.", "The formation energy is relative to bcc K, bcc Li, fcc Cu and Cl₂ molecules.", "Our list of phases has no other structure of this formula, so none was compared.", "Without a U, r²SCAN can turn an insulating oxide or halide with moments into a metal.", "r²SCAN can give a metal moments that are too large, or that the real one lacks, and can choose the wrong order."], "caution": "Some of these results are doubtful; see the notes after them.", "structure": {"cell": {"a": 9.319}, "sites": [["K", "2a", 0, 0, 0], ["Li", "8c", 0.25, 0.25, 0.25], ["Cu", "6b", 0, 0.5, 0.5], ["Cl", "24g", 0, 0.1673, 0.3255]], "relaxed_in": "r²SCAN", "before_relaxation": {"source": "a calculated one from the Alexandria database", "space_group": "Im-3", "cell": {"a": 9.435}, "sites": [["K", "2a", 0, 0, 0], ["Li", "8c", 0.25, 0.25, 0.25], ["Cu", "6b", 0, 0.5, 0.5], ["Cl", "24g", 0, 0.1659, 0.3259]]}}, "values": {"formation_energy_eV_per_atom": -1.358, "energy_above_hull_meV_per_atom": 45, "cohesive_energy_eV_per_atom": 3.08, "band_gap_eV": 0.0, "states_at_fermi_level_per_eV_per_atom": 0.71, "unenhanced_sommerfeld_coefficient_mJ_per_K2_per_mol_of_atoms": 1.66, "density_g_per_cm3": 2.8, "volume_Å3_per_atom": 20.23, "magnetic_order": "ferromagnetic", "kind_of_order_is_decided_in_this_method": false, "net_moment_μB_per_formula_unit": 2.0, "dimensions_of_bonding": 3, "is_polar": false, "nearest_neighbours_Å": {"Cu–Cl": 2.25, "Li–Cl": 2.55, "K–Cl": 3.41}, "neighbours": {"K": "12 Cl at 3.41 Å [KCl₁₂ icosahedron]", "Li": "6 Cl at 2.55 Å [LiCl₆ octahedron, angles 87 to 93°]", "Cu": "4 Cl at 2.25 Å [CuCl₄ square]", "Cl": "1 Cu at 2.25 Å, 2 Li at 2.55 Å and 1 K at 3.41 Å"}, "lowest_mixture_of_other_formulas": [{"formula": "LiCl", "space_group": "Fm-3m", "share_of_atoms": 0.4, "formation_energy_eV_per_atom": -2.071, "structure_is_from": "the Materials Project"}, {"formula": "CuCl2", "space_group": "C2/m", "share_of_atoms": 0.375, "formation_energy_eV_per_atom": -0.755, "structure_is_from": "the Materials Project"}, {"formula": "KCuCl3", "space_group": "P2_1/c", "share_of_atoms": 0.125, "formation_energy_eV_per_atom": -1.368, "structure_is_from": "the Materials Project"}, {"formula": "KCl3", "space_group": "Pnma", "share_of_atoms": 0.1, "formation_energy_eV_per_atom": -1.2, "structure_is_from": "our own calculations"}], "energy_above_that_mixture_meV_per_atom": 45}, "notes_on_the_results": {"notes": ["Through its 6 Cl, Li shares corners with 6 Li (Li–Cl–Li 132°) and 6 Cu. Through its 4 Cl, Cu shares corners with 8 Li. That count leaves out K.", "The magnetic order is undecided, since the lowest states are too close to rank with confidence.", "Its Fermi level lies less than 0.1 eV above a gap of about 0.4 eV, with 2 electrons between them for every 20 atoms, and less than 0.1 eV below a gap of about 0.9 eV, with 1 hole between them for every 20 atoms."]}, "run_times": {"relaxation_and_ground_state": ["The learned potential PET-MAD, first guess at the structure, which DFT may not use (20 atoms): 10 s on 4 vCPUs (AMD EPYC).", "r²SCAN single point, 3 runs (20 atoms): from 13 s (4×4×4 k-mesh, light settings) to 25 s (4×4×4 k-mesh, spin-polarised, light settings) on 4 vCPUs (Intel Xeon), summing to 53 s.", "r²SCAN single point, 6 runs (spin-polarised): from 9 s (40 atoms, 32 k-points, light settings) to 39 s (40 atoms, 108 k-points) on 16 vCPUs (Intel Xeon), summing to 2.3 min.", "r²SCAN relaxation (20 atoms, 5×5×5 k-mesh, spin-polarised, 5 steps): 13 s on 16 vCPUs (Intel Xeon).", "r²SCAN single point with band energies, 2 runs (20 atoms, 6×6×6 k-mesh, spin-polarised): 17 s (bands at 13 k-points) and 27 s (bands at 35 k-points) on 16 vCPUs (Intel Xeon).", "Together these used 56 vCPU-minutes."]}}